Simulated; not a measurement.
{"formula": "Sc4InSiN2", "space_group": "P-6m2", "property": "plasma frequency and Fermi velocity", "method": {"name": "r²SCAN", "program": "The DFT code and BoltzTraP2 26.3.1", "known_error": "In our tests on 28 metals, its plasma frequencies missed the measured ones by 13% in the median and were mostly too high, most of all in the magnets Fe and FeSn, at 1.7 and 2.6 times the measured."}, "notes": ["BoltzTraP2 interpolated the bands from 320 irreducible k-points. The sums over the Fermi surface are at 300 K, without spin–orbit coupling. The plasma frequency is Drude's, unscreened. All electrons are taken to have one mean free path λ, which isn't calculated. Correlations that make electrons heavier are left out."], "structure": {"cell": {"a": 3.242, "c": 14.124}, "sites": [["Sc", "2g", 0, 0, 0.3502], ["Sc", "2h", "1/3", "2/3", 0.1782], ["In", "1a", 0, 0, 0], ["Si", "1d", "1/3", "2/3", 0.5], ["N", "2i", "2/3", "1/3", 0.262]], "relaxed_in": "r²SCAN", "starting_structure": "a calculated one from the Open Quantum Materials Database"}, "values": {"plasma_frequency_eV": 3.93, "rms_fermi_velocity_1e5_m_per_s": 4.74, "resistivity_times_mean_free_path_1e-16_ohm_m2": 16.1, "lowest_plasma_frequency_eV": 1.15, "highest_plasma_frequency_eV": 4.75, "resistivity_times_mean_free_path_along_best_axis_1e-16_ohm_m2": 11.2, "resistivity_times_mean_free_path_along_worst_axis_1e-16_ohm_m2": 125}, "ground_state": {"method": "r²SCAN", "program": "dft", "energy_above_hull_meV_per_atom": 108, "magnetic_order": "none"}, "notes_on_the_results": {"notes": ["The plasma frequency is 4.75 eV in the ab plane and 1.15 along c, with a root mean square of 3.93. On their own k-mesh, these sums have 0.42 states per eV and atom at the Fermi level.", "The resistivity times λ is 11.2 × 10⁻¹⁶ Ω m² in the ab plane and 125 along c, with a harmonic mean of 16.1."]}, "run_times": {"this_property": ["r²SCAN single point with band energies, 2 runs (8 atoms, 432 k-points): 13 s (bands at 72 k-points) and 18 s (bands at 132 k-points) on 4 vCPUs (AMD EPYC).", "r²SCAN single point with band energies, 3 runs (8 atoms, 432 k-points, bands at 320 k-points): 10 to 16 s each on 16 vCPUs (AMD EPYC), summing to 41 s.", "BoltzTraP2, band interpolation and Boltzmann transport, 3 runs (8 atoms, 5 bands): from 5 s (72 irreducible k-points) to 5 s (320 irreducible k-points) on 4 vCPUs (Intel Xeon), summing to 15 s.", "Together these used 14 vCPU-minutes."]}}